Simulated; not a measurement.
{"formula": "Ag4SbS4", "space_group": "Cmcm", "property": "optical response and colour of a metal", "method": {"name": "r²SCAN", "program": "dft", "known_error": "In our tests on 21 metals, its reflectance near 633 nm missed the measured one by 4 percentage points in the median, but by 19 to 28 in copper, TiN and AuAl₂, and in an earlier test by 38 in VN."}, "notes": ["The spectrum is that of independent particles, without local fields or spin–orbit coupling. The free electrons' damping isn't calculated, but taken as 0.1 eV. The transitions between bands are smeared by 0.1 eV, and their lifetimes, which would smooth peaks and dips, are left out.", "A reflectance is a flat surface's at normal incidence, and the colour is that of its mirror reflection in daylight. They and ε are means over polarisations. The film is free-standing and has that mean ε, and the sunlight is AM1.5G. The sphere is far smaller than the wavelength, and a value for a range is a mean over photon energy. The dip is the lowest clear local minimum from 390 to 750 nm, and its place is only rough.", "The lowest plasmon is taken as the first energy at which ε₁ rises through zero with an ε₂ under 2, or under 5 if that zero is sharp. The strongest peak of energy loss can lie far higher. Over 8 eV ε₁ often grazes zero, so the plasmon can be many eV wide, and another zero could have counted. Its energy hasn't been tested against measurement."], "caution": "Some of these results are doubtful; see the notes after them.", "structure": {"cell": {"a": 10.202, "b": 9.11, "c": 8.923}, "sites": [["Ag", "8e", 0.1828, 0, 0], ["Ag", "8g", 0.1442, 0.2654, 0.25], ["Sb", "4c", 0, 0.6949, 0.25], ["S", "8f", 0, 0.2077, 0.0152], ["S", "8g", 0.1966, 0.5379, 0.25]], "relaxed_in": "r²SCAN", "starting_structure": "a calculated one from the Alexandria database"}, "values": {"unscreened_plasma_energy_of_free_electrons_eV": 2.54, "least_unscreened_plasma_energy_over_polarisations_eV": 0.34, "polarisation_of_plasmon_and_onset": "along c", "lowest_plasmon_eV": 14.06, "interband_onset_eV": null, "reflectance_percent": {"450 nm": 30, "550 nm": 26, "633 nm": 23, "650 nm": 23}, "permittivity_at_633_nm": {"ε1": 7.1, "ε2": 2.4}, "dip_in_reflectance": {"wavelength_nm": 660, "reflectance_percent": 23}, "interband_ε2": {"0.5 eV": 0.45, "0.75 eV": 3.8, "1 eV": 4.3, "1.25 eV": 3.9, "1.5 eV": 2.2, "2 eV": 2.5, "3 eV": 5.6, "5 eV": 6.9}, "colour_CIELAB": {"L*": 58, "a*": 0, "b*": -5, "C*": 5}, "sunlight_absorbed_by_an_opaque_piece_percent": 69, "daylight_through_a_10_nm_film_percent": 64, "width_of_hyperbolic_range_eV": 0.63, "absorption_of_a_small_sphere_in_water_um2_per_um3": {"400 to 700 nm": 9.9, "700 to 1350 nm": 8.1}, "mean_interband_ε2_from_800_to_2500_nm": 3.3}, "ground_state": {"method": "r²SCAN", "program": "dft", "energy_above_hull_meV_per_atom": 102, "magnetic_order": "none"}, "notes_on_the_results": {"notes": ["The free electrons' plasma energy is 2.54 eV (0.4 along a, 0.3 along b and 4.4 along c). The plasmon is given for light polarised along c, where the crystal conducts best. That polarisation's ε₁ first rises through zero at 1.78 eV, but with an ε₂ of 3.2 that is too damped to count as a plasmon. With such a loss a zero counts only if its width is under a fifth of its energy, and this one's width is 0.52 eV. The lowest zero that is sharp, or has little loss, is the plasmon at 14.06 eV.", "Up to 8 eV, the mean ε₂ of the transitions between bands has local peaks of 4.3 at 1.0 eV, 6.9 at 4.8 eV and 6.5 at 7.5 eV. For light polarised along c, the ε₂ of the transitions between bands is already over 1 at 0.3 eV, the lowest energy that is looked at, so no onset is given. A clear window, in which it stays under 1 just above the plasmon, is looked for only where the plasmon lies under 5 eV.", "At 633 nm, by axis, ε is 9.0 + 1.7i along a, 10 + 2.1i along b and 2.4 + 3.3i along c. Depending on the polarisation, it reflects 26% along a, 28% along b and 17% along c, a contrast of 11 points.", "Between 0.5 and 5 eV, a small sphere of it in water absorbs with its most prominent peak at 1.56 eV, where its cross-section for each volume is 14 μm² per μm³ and ε is −2.6 + 4.2i for the polarisation that absorbs most. By 5 eV that cross-section has risen further, to 41. The sphere's plasmon needs ε₁ near −3.5 and a small ε₂.", "From 0.3 eV, the lowest energy that is looked at, to 0.93 eV the crystal is hyperbolic: ε₁ is negative for one polarisation and positive for another, and in both larger in size than ε₂. The loss matters least at 0.48 eV, where ε is 9.5 + 0.43i along a, 6.8 + 0.21i along b and −66 + 17i along c. Its upper end is set by the negative ε₁, and just beyond it ε is −11 + 11i along c.", "r²SCAN puts the filled d bands of Ag too high, so any transitions from them begin too low, in a true metal by some tenths of an eV. Its free electrons move almost only along one direction. Such a metal often opens a gap by a Peierls distortion, which needs a larger cell or less symmetry than the relaxation allows."]}, "run_times": {"this_property": ["r²SCAN single point with independent-particle optics (18 atoms, 150 k-points, 75-point k-mesh for the optics, 232 bands, k·p interpolation between the k-points): 49 s on 16 vCPUs (AMD EPYC)."]}}